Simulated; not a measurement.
{"formula": "YSF", "space_group": "P4/nmm", "property": "electric field gradients and quadrupole couplings", "method": {"name": "r²SCAN", "program": "dft", "known_error": "In our tests on 74 crystals, 83 quadrupole couplings of various elements lay typically 10% from the measured ones, and within 25% four times in five, though small ones can be far off."}, "notes": ["The gradients are for atoms at rest. Vzz is the tensor's principal value of largest size. A coupling is the size of eQVzz/h, for the isotope's tabulated quadrupole moment Q (Stone, IAEA, INDC(NDS)-0833, 2021).", "The remaining notes are on the crystal's structure and ground state.", "The gap in r²SCAN is typically 20 to 30% too narrow, by our tests."], "caution": "The crystal's structure or ground state is in some doubt; see the notes after the results.", "values": {"sites": {"Y": {"Vzz_1e21_V_per_m2": 2.26, "asymmetry": 0.0}, "S": {"Vzz_1e21_V_per_m2": -2.75, "asymmetry": 0.0, "Vzz_axis": "along c (towards a neighbouring Y)", "isotope": "33S", "quadrupole_coupling_size_MHz": 4.61, "highest_NQR_line_MHz": 2.31}, "F": {"Vzz_1e21_V_per_m2": 1.52, "asymmetry": 0.0}}}, "structure": {"origin_choice": 2, "cell": {"a": 3.777, "c": 6.82}, "sites": [["Y", "2c", 0.25, 0.25, 0.227], ["S", "2c", 0.25, 0.25, 0.6457], ["F", "2a", 0.75, 0.25, 0]], "relaxed_in": "r²SCAN", "starting_structure": "a calculated one from the Materials Project"}, "ground_state": {"method": "r²SCAN", "program": "dft", "energy_above_hull_meV_per_atom": 0, "magnetic_order": "none"}, "notes_on_the_results": {"notes": ["By Löwdin's projections, S's p orbital along the axis of Vzz holds 1.64 electrons, and the two across it 1.58 each on average. These counts move charge from anions to cations, so they compare only between sites with like neighbours, and to about 0.03 electron. So small an imbalance says little about the gradient.", "The remaining notes are on the crystal's structure and ground state.", "Only estimates put some other structures of this formula higher, so one may still be lower. They rest partly on a stored DFT result in the DFT code's r²SCAN, and partly on a structure that a learned potential relaxed, and DFT didn't."]}, "run_times": {"this_property": ["r²SCAN single point with electric field gradients (6 atoms, 384 k-points): 2 s on 4 vCPUs (AMD EPYC).", "r²SCAN single point (6 atoms, 384 k-points): 3 s on 4 vCPUs (AMD EPYC).", "Together these used 20 vCPU-seconds."]}}